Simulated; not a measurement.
{"formula": "AgCu(BF4)2", "space_group": "P-3m1", "property": "Seebeck coefficient against doping and temperature", "of": {"carriers": "holes"}, "method": {"name": "Boltzmann equation at a constant relaxation time, on r²SCAN's bands with spin–orbit coupling", "program": "The DFT code and BoltzTraP2 26.3.1", "known_error": "In our only tests with gaps over 1 eV in r²SCAN, on three oxides and TiCoSb, whose gaps reach 2.2 eV, it fell short of all 14 measured coefficients, typically by a third."}, "notes": ["Each mass is that of one parabolic band with as many holes and the same conductivity or Seebeck coefficient. Those are of the holes alone, and count the undoped crystal's own among them.", "The values without an axis are for grains of all orientations side by side.", "While one sign of carrier conducts, the coefficient depends on how the relaxation time changes with energy, and not on its length. The second set of values has scattering in proportion to the density of states, which in doped crystals missed measurements by more, nearly always falling short, and sometimes had the wrong sign.", "Doping only moves the Fermi level in the static crystal's bands, which is crude at 10²¹ per cm³. Phonon drag and polarons are left out, and whether the crystal can be so doped or so heated isn't calculated.", "The remaining notes are on the crystal's structure and ground state.", "r²SCAN puts Cu's and Ag's filled d levels too high, so such a compound's gap is typically 1 to 2 eV too narrow, and can close."], "caution": "Some of these results are doubtful; see the notes after them.", "values": {"net_doping_per_cm3": [1e+18, 1e+19, 1e+20, 1e+21], "seebeck_coefficient_microvolt_per_K": {"300 K": [861, 662, 464, 262], "600 K": [-168, 656, 477, 276], "900 K": [-645, -772, 71, 296]}, "seebeck_coefficient_with_scattering_by_density_of_states_microvolt_per_K": {"300 K": [859, 660, 462, 260], "600 K": [-1196, -1133, 352, 284], "900 K": [-597, -760, -951, -648]}, "seebeck_coefficient_by_axis_microvolt_per_K": {"a": {"300 K": [854, 656, 457, 256], "600 K": [-42, 656, 473, 273], "900 K": [-645, -763, 140, 299]}, "c": {"300 K": [916, 718, 519, 318], "600 K": [-582, 651, 499, 298], "900 K": [-644, -791, -209, 280]}}, "conductivity_over_relaxation_time_1e18_per_ohm_m_s": {"300 K": [2.1e-05, 0.00021, 0.0021, 0.02], "600 K": [2.1e-05, 0.00011, 0.0011, 0.01], "900 K": [0.02, 0.003, 0.001, 0.0072]}, "conductivity_over_relaxation_time_by_axis_1e18_per_ohm_m_s": {"a": {"300 K": [2.8e-05, 0.00028, 0.0028, 0.027], "600 K": [2.4e-05, 0.00014, 0.0014, 0.013], "900 K": [0.02, 0.0031, 0.0013, 0.0092]}, "c": {"300 K": [6.6e-06, 6.6e-05, 0.00066, 0.0066], "600 K": [1.5e-05, 4.6e-05, 0.00045, 0.0044], "900 K": [0.019, 0.0029, 0.00062, 0.0032]}}, "undoped_seebeck_coefficient_microvolt_per_K": {"600 K": -890, "900 K": -599}, "undoped_seebeck_coefficient_with_scattering_by_density_of_states_microvolt_per_K": {"600 K": -844, "900 K": -550}, "undoped_seebeck_coefficient_by_axis_microvolt_per_K": {"a": {"600 K": -890, "900 K": -599}, "c": {"600 K": -890, "900 K": -598}}, "undoped_conductivity_over_relaxation_time_1e18_per_ohm_m_s": {"600 K": 0.00064, "900 K": 0.034}, "undoped_conductivity_over_relaxation_time_by_axis_1e18_per_ohm_m_s": {"a": {"600 K": 0.00064, "900 K": 0.034}, "c": {"600 K": 0.00062, "900 K": 0.033}}, "undoped_carriers_of_each_sign_per_cm3": {"600 K": 1.6e+16, "900 K": 8.8e+17}, "fermi_level_below_the_valence_band_top_eV": {"300 K": [-0.25, -0.19, -0.13, -0.07], "600 K": [-0.51, -0.39, -0.27, -0.15], "900 K": [-0.74, -0.59, -0.41, -0.23]}, "conductivity_mass_in_electron_masses": {"300 K": [1300, 1300, 1300, 1400], "600 K": [2600, 2600, 2700, 2800], "900 K": [3800, 3800, 3800, 3900]}, "seebeck_mass_in_electron_masses": {"300 K": [17, 17, 17, 16], "600 K": [9.5, 9.5, 9.5, 9.1], "900 K": [7.7, 7.7, 7.7, 7.5]}, "highest_power_factor_over_relaxation_time_1e10_W_per_m_K2_s": {"300 K": 0.14, "600 K": 0.078, "900 K": 0.063}, "doping_at_that_power_factor_per_cm3": {"300 K": 1e+21, "600 K": 1e+21, "900 K": 1e+21}, "seebeck_coefficient_at_that_power_factor_microvolt_per_K": {"300 K": 262, "600 K": 276, "900 K": 296}, "gap_of_these_bands_eV": 1.13}, "structure": {"cell": {"a": 5.101, "c": 7.027}, "sites": [["Ag", "1a", 0, 0, 0], ["Cu", "1b", 0, 0, 0.5], ["B", "2d", "1/3", "2/3", 0.2135], ["F", "2d", "1/3", "2/3", 0.0163], ["F", "6i", 0.1833, 0.8167, 0.2811]], "relaxed_in": "r²SCAN", "starting_structure": "a calculated one from the Alexandria database"}, "ground_state": {"method": "r²SCAN", "program": "dft", "energy_above_hull_meV_per_atom": 65, "magnetic_order": "none"}, "notes_on_the_results": {"notes": ["The undoped crystal's own electrons and holes change the coefficient by 10 μV/K or more up to 10¹⁹ per cm³ at 600 K and up to 10²⁰ at 900 K, and the second set's often at heavier doping and lower temperature too. Those values, of which some even have their sign reversed, hang on the gap, and on giving electrons and holes the same relaxation time. r²SCAN usually makes a gap too narrow. HSE06 gives these bands a gap of 3.28 eV.", "The holes are so heavy that they may hop rather than move in bands, which the calculation assumes.", "The bands have a gap of 1.13 eV, against a gap of 1.17 eV without spin–orbit coupling.", "Within 0.3 eV of their top, the valence bands have maxima at M (one valley) and at Γ (one valley, 0.03 eV lower). Valleys with a barrier of under 15 meV between them count as one. Where two bands cross, the interpolation can make the crossing look like a valley.", "The sums count the calculated bands' states within 1.2 eV of the band edges, with BoltzTraP2's limit on the Fermi function's argument (fd._FD_XMAX) set to 60. For the second set, our script finds the mean squared velocity at each energy in bins of 0.005 meV, on up to eight randomly shifted k-meshes.", "BoltzTraP2 interpolated the bands from 59 k-points that symmetry leaves distinct, and misses further points near the edges by about 1 meV. As a check, the sums were repeated with those further points in the interpolation, with other random shifts. That changes the given tables of Seebeck coefficients and conductivities by 2% or less, with a coefficient's size taken as at least 86 μV/K and at most 500.", "The undoped values hang on the gap, and the coefficient above all on the assumption that electrons and holes have the same relaxation time. At 600 K they hold only for a perfect crystal, since a real one's defects can outnumber so few carriers. At 300 K so few carriers cross the gap that they aren't given.", "The highest power factor is sought among the dopings of 10¹⁷ to 10²¹ per cm³ that give the coefficient the carriers' own sign, and leave the Fermi level within 0.5 eV of the gap. At 300, 600 and 900 K it is still rising at one of those limits."]}, "run_times": {"this_property": ["r²SCAN+SOC single point with band energies, 2 runs (12 atoms, 72 k-points): 10 s (bands at 38 k-points) and 11 s (bands at 58 k-points) on 16 vCPUs (Intel Xeon).", "r²SCAN+SOC single point with band energies (12 atoms, 72 k-points, bands at 3 k-points): 13 s on 4 vCPUs (Intel Xeon).", "BoltzTraP2, band interpolation and Boltzmann transport, 2 runs (12 atoms, 6 bands): 13 s (59 irreducible k-points) and 15 s (99 irreducible k-points) on 4 vCPUs (AMD EPYC).", "BoltzTraP2, band interpolation and search for valleys (12 atoms, 6 bands, 59 irreducible k-points): 5 s on 4 vCPUs (Intel Xeon).", "Together these used 8.7 vCPU-minutes."]}}